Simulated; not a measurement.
{"formula": "Li2BaSrH6", "space_group": "Fm-3m", "property": "refractive index and optical absorption", "method": {"name": "r²SCAN by independent particles, moved to HSE06's gap, without excitons, local fields, phonons or spin–orbit coupling", "program": "dft", "known_error": "In our tests on 54 crystals with direct gaps over 1.2 eV, it missed the refractive index measured below the gap by 3% on average, while Abbe numbers were about a quarter too high, and absorption near the edge was often only half the measured."}, "notes": ["The onsets share the error of HSE06's gap. In our tests on 150 semiconductors to which it gave 1 to 4 eV, HSE06 missed the measured gap by 0.3 eV on average, and was up to about 1 eV too narrow in ionic ones.", "The remaining notes are on the crystal's structure and ground state.", "The gap in r²SCAN is typically 20 to 30% too narrow, by our tests."], "structure": {"cell": {"a": 7.808}, "sites": [["Li", "8c", 0.25, 0.25, 0.25], ["Ba", "4a", 0, 0, 0], ["Sr", "4b", 0.5, 0.5, 0.5], ["H", "24d", 0, 0.25, 0.25]], "relaxed_in": "r²SCAN", "starting_structure": "a calculated one, made by putting other elements into a structure from the Materials Project or the Crystallography Open Database and relaxing it with the learned potential PET-OMat"}, "values": {"refractive_index_at_long_wavelengths": 2.05, "electronic_permittivity": 4.19, "refractive_index_at_589_nm": 2.13, "abbe_number": 17, "onset_of_direct_absorption_at_1_per_μm_eV": 3.72, "onset_above_band_gap_eV": 0.66, "onset_of_direct_absorption_at_10_per_μm_eV": 4.53, "direct_absorption_at_589_nm_per_μm": 0, "efficiency_of_an_ideal_solar_cell_0.5_μm_thick_by_direct_absorption_percent": 0.4}, "ground_state": {"method": "r²SCAN", "program": "dft", "energy_above_hull_meV_per_atom": 8, "magnetic_order": "none"}, "notes_on_the_results": {"notes": ["Every transition is moved up by 0.36 eV, which makes the least direct gap 3.06 eV, as in HSE06. That is also its band gap.", "The transition across r²SCAN's least direct gap, at X, is forbidden or nearly so: its Kane energy 2|p|²/m is under 0.01 eV. The first transition at that point whose mean Kane energy is 1 eV or more lies 0.64 eV higher.", "Direct absorption that is under 1 per μm, but can still matter in a thick piece, begins at the least direct gap of 3.06 eV.", "Up to 10 eV, the mean ε₂, smoothed by 0.1 eV, has peaks of 8.6 at 5.7 eV and 5.6 at 7.8 eV.", "Sunlight (AM1.5G) offers 1.6 mA/cm² above the band gap of 3.06 eV, of which a film 500 nm thick on a mirror, with no reflection at its front, absorbs 0.2. With only the radiative loss of a perfect absorber with that gap, a film's efficiency would be 0.4%."]}, "run_times": {"this_property": ["HSE06 single point (10 atoms, 4×4×4 k-mesh): 5 s on 16 vCPUs (Intel Xeon).", "r²SCAN single point with independent-particle optics (10 atoms, 5×5×5 k-mesh, 54 bands, k·p interpolation between the k-points): 26 s on 4 vCPUs (Intel Xeon).", "r²SCAN single point with independent-particle optics (10 atoms, 5×5×5 k-mesh, 1 k-point for the optics, 26 empty bands): 6 s on 4 vCPUs (Intel Xeon).", "Together these used 3.5 vCPU-minutes."]}}